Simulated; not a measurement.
{"formula": "CrNiRhIr", "space_group": "Pmm2", "property": "relaxed structure and formation energy", "method": {"name": "r²SCAN", "program": "dft", "known_error": "On magnetic metals in our tests, it missed measured formation enthalpies by 0.08 eV per atom and volumes by 2% on average. Its competing phases and elements may have used any of our builds. Put on one zero, their energies agreed within 0.13 meV per atom in nine of ten, but about one magnetic run in fifty ended in another state."}, "notes": ["A learned potential took the relaxation's first steps, and DFT finished it. No distortion of lower symmetry was looked for, except any that an order of spins or orbitals brings, so the crystal may be unstable against one.", "The values with spin–orbit coupling rest on a further run, with no atom moved and the spins started along c. All the others leave it out.", "The hull is built from a list of measured and predicted phases of these elements, in the same method. Most of those were relaxed by a learned potential and then loosely by DFT, which in a few left the potential's cell as it was.", "In our tests the cohesive energies of 22 transition metals missed by 0.4 eV per atom on average, and a compound carries its elements' errors in proportion.", "The states at the Fermi level are averaged over about 0.1 eV.", "Our list of phases has no other structure of this formula, so none was compared.", "r²SCAN puts the magnetic metals Cr, Fe and Co too low in energy beside many of their compounds, so one that has been made can seem unstable, most of all where that element is among its competing phases. In our tests, the formation energies of CoSb, Co₂P, Zr₂Co, HfCo₂, FeGe, FeSi and Cr₃Si lay about 0.1 to 0.2 eV per atom above measured ones, but those of Pt's alloys with Cr or Fe (CrPt₃, FePt, FePt₃ and Fe₃Pt) lay about as far below.", "r²SCAN can give a metal moments that are too large, or that the real one lacks, and can choose the wrong order."], "caution": "Some of these results are doubtful; see the notes after them.", "values": {"formation_energy_eV_per_atom": -0.078, "energy_above_hull_meV_per_atom": 77, "cohesive_energy_eV_per_atom": 5.25, "band_gap_eV": 0.0, "states_at_fermi_level_per_eV_per_atom": 0.95, "unenhanced_sommerfeld_coefficient_mJ_per_K2_per_mol_of_atoms": 2.24, "density_g_per_cm3": 13.06, "volume_Å3_per_atom": 12.9, "magnetic_order": "ferrimagnetic", "kind_of_order_is_decided_in_this_method": false, "net_moment_μB_per_formula_unit": 0.58, "formation_energy_with_spin_orbit_eV_per_atom": -0.081, "band_gap_with_spin_orbit_eV": 0.0, "states_at_fermi_level_with_spin_orbit_per_eV_per_atom": 0.96, "dimensions_of_bonding": 3, "is_polar": true, "nearest_neighbours_Å": {"Ni–Rh": 2.59, "Cr–Ir": 2.6, "Ni–Ir": 2.6}, "neighbours": {"Cr": "4 Ir at 2.60 Å, 4 Rh at 2.63 Å, 2 Ni at 2.65 and 2.70 Å and 2 Cr at 2.71 Å [cuboctahedron]", "Ni": "4 Rh at 2.59 Å, 4 Ir at 2.60 Å, 2 Cr at 2.65 and 2.70 Å and 2 Ni at 2.71 Å [cuboctahedron]", "Rh": "4 Ni at 2.59 Å, 4 Cr at 2.63 Å, 2 Ir at 2.64 and 2.71 Å and 2 Rh at 2.71 Å [cuboctahedron]", "Ir": "4 Ni at 2.60 Å, 4 Cr at 2.60 Å, 2 Rh at 2.64 and 2.71 Å and 2 Ir at 2.71 Å [cuboctahedron]"}, "lowest_mixture_of_other_formulas": [{"formula": "CrRh3", "space_group": "Pm-3m", "share_of_atoms": 0.333, "formation_energy_eV_per_atom": -0.155, "structure_is_from": "the Materials Project"}, {"formula": "CrIr", "space_group": "Pmma", "share_of_atoms": 0.25, "formation_energy_eV_per_atom": -0.249, "structure_is_by_analogy": true}, {"formula": "Ni", "share_of_atoms": 0.25}, {"formula": "CrIr3", "space_group": "Pm-3m", "share_of_atoms": 0.167, "formation_energy_eV_per_atom": -0.249, "structure_is_from": "the Materials Project"}], "energy_above_that_mixture_meV_per_atom": 77}, "structure": {"cell": {"a": 2.706, "b": 3.564, "c": 5.349}, "sites": [["Cr", "1a", 0, 0, 0], ["Ni", "1a", 0, 0, 0.4957], ["Rh", "1d", 0.5, 0.5, 0.7412], ["Ir", "1d", 0.5, 0.5, 0.2485]], "relaxed_in": "r²SCAN", "before_relaxation": {"source": "a calculated one from the Alexandria database", "space_group": "Pmm2", "cell": {"a": 2.678, "b": 3.606, "c": 5.358}, "sites": [["Cr", "1a", 0, 0, 0], ["Ni", "1a", 0, 0, 0.4934], ["Rh", "1d", 0.5, 0.5, 0.7438], ["Ir", "1d", 0.5, 0.5, 0.2439]]}}, "notes_on_the_results": {"notes": ["The formation energy is relative to antiferromagnetic bcc Cr, ferromagnetic fcc Ni, fcc Rh and fcc Ir.", "The magnetic order is undecided, since the lowest states are too close to rank with confidence."]}, "run_times": {"relaxation_and_ground_state": ["The learned potential PET-OMat, first guess at the structure, which DFT may not use (4 atoms): 8 s on 4 vCPUs (AMD EPYC).", "r²SCAN single point (4 atoms, 180 k-points, spin-polarised): 84 s on 4 vCPUs (AMD EPYC).", "r²SCAN single point (8 atoms, 432 k-points, spin-polarised, light settings): 84 s on 16 vCPUs (AMD EPYC).", "r²SCAN relaxation, 9 runs (spin-polarised): from 11 s (4 atoms, 700 k-points, 6 steps) to 70 s (8 atoms, 2,304 k-points, 4 steps) on 16 vCPUs (AMD EPYC), summing to 5.2 min.", "r²SCAN single point, 20 runs (light settings): from 9 s (4 atoms, 800 k-points, spin-polarised) to 94 s (8 atoms, 432 k-points, spin-polarised) on 4 vCPUs (AMD EPYC), summing to 9.7 min.", "r²SCAN single point, 4 runs (8 atoms, spin-polarised): from 45 s (2,304 k-points) to 88 s (1,024 k-points) on 16 vCPUs, summing to 3.9 min.", "r²SCAN single point, with its SCF unconverged (8 atoms, 432 k-points, spin-polarised, light settings): 5.0 min on 4 vCPUs (AMD EPYC).", "r²SCAN single point with band energies (4 atoms, 4,608 k-points, bands at 640 k-points, spin-polarised): 25 s on 16 vCPUs (AMD EPYC).", "r²SCAN single point with density of states (4 atoms, 2,916 k-points, spin-polarised): 23 s on 16 vCPUs (AMD EPYC).", "r²SCAN+SOC single point with density of states (4 atoms, 2,916 k-points): 48 s on 16 vCPUs (AMD EPYC).", "Together these used 4.3 vCPU-hours."]}}